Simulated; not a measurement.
{"step": "CHCO* → CHC* + O*", "covered_by": "CH3C*, 6 in the cell, or 6.0 a nm²", "face": "Rh(111)", "about": "Part of a network of reactions for the thermal atomic layer deposition of Rh on itself. The slab was cut from the crystal at rev-vdW-DF2's lattice (a = 3.811 Å), and is 6.6 Å thick, with its lowest 50% of atoms held. In rev-vdW-DF2's tests of this slab with Cl, CO and an adatom, a finer k-mesh than the energies' moved an energy of adsorption by up to 0.01 eV (0.6%), a wider cell (where the site was the same) by 0.04 eV (2.1%), and more held layers by 0.06 eV (3.0%), where the percentages are of those energies' mean size. The clean slab has no moment in rev-vdW-DF2, but r²SCAN+rVV10 has a magnetic state that is 3 meV an atom lower, which isn't used.", "method": "Plane-wave PAW DFT in our DFT code. rev-vdW-DF2 made the structures and vibrations, from starts that learned potentials proposed, and r²SCAN+rVV10, optB88-vdW and RPBE are single points on those structures. optB88-vdW is close kin to rev-vdW-DF2, so their agreement shows little. RPBE has no dispersion, so it binds large fragments too weakly, to the slab and to each other. A star marks what is adsorbed. Energies are electronic, with no zero-point energy unless they say so. PET-MAD ran with D3 dispersion. The slab is Rh64, with its lowest 32 atoms held, in a cell of 1.01 nm² by 22.5 Å, with a dipole correction. Its k-mesh is 2×2 shifted for structures and 3×3 shifted for energies, which are extrapolated from a Gaussian smearing of 0.2 eV. Each energy had a search for lower electronic states. rev-vdW-DF2's also tested for a magnet, and the other methods have spin only where it found one. In a bond or a structure the slab's atoms are marked (s) and the layer's (l), and z is from the slab's highest atom under the layer alone. Atoms count as bonded within 1.22 times the sum of their covalent radii plus 0.1 Å, and hollows of different stacking aren't told apart. Wavenumbers are with the slab held still, so by the reduced mass the stretch of a bond to one of its atoms is too low, by up to about half where that atom is much the lighter. The layer is held still too, so the stretch of a heavy atom's bond to one of its light atoms can be several times too low. The layer's copies are spectators, and whatever the equation names is added to them. Every structure has that same count, which stay whole on the slab but are arranged anew, and its energy is taken against the layer alone, as its own search arranged it, which needn't be the lowest way. What is added can squeeze the spectators into the rest of a small cell, which can cost more than on a wide face at this coverage. Only a metal atom that is added, bare or in a complex, may bond to spectators, and not if one of its ligands is their like. Any other bond to one counts as another species, and so as another step. Whether such a layer would form, or last at a process's temperature, isn't tested here. Each reactant and product is at its lowest found, in a cell of its own with the whole layer.", "the_layer_alone_in_rev-vdW-DF2": {"copies_by_their_bonds": {"C to 3 Rh": 6}}, "search": "The learned potential PET-MAD began 18 scans and 40 guesses with the bonds half made, tried tops in 112 further arrangements of the spectators, and refined the lowest. DFT tried 3 of its lowest paths, and a lower one may exist. Moves between sites, of the spectators too, are taken to be faster than the step.", "known_errors": ["Against 15 barriers of small molecules on Ru, Rh, Ir and NiAl, derived from measurements (three are those of functionals that match molecular beams, one of them RPBE), the mean absolute error was 0.41 eV (46% of the mean size) in rev-vdW-DF2, 0.50 (55%) in r²SCAN+rVV10, 0.35 (39%) in optB88-vdW and 0.16 (18%) in RPBE. On average rev-vdW-DF2 put the 7 from the gas 0.56 eV (77%) too low, the 5 splittings on the surface 0.29 eV (31%) too low and the 3 recombinations 0.28 eV (22%) too high. In rev-vdW-DF2, 29 differences between them of over 0.2 eV (0.87 on average) were 58% off, and 86% had the right sign. So rev-vdW-DF2 missed our pass mark (0.2 eV and 25%, with differences under 50% off and 85% right in sign). RPBE met it. Trends between faces are barely tested. No measured case had a halogen, a precursor or a large ligand, or was on Mo or a silicide.", "That check is of clean faces. Among spectators only two values were checked, water's binding among O on Ru and CO's barrier to burning among O on Rh (with 0.44 of a layer, against the measured 0.5), and the mean absolute error was 0.18 eV (20% of the mean size) in rev-vdW-DF2, 0.33 (37%) in r²SCAN+rVV10, 0.18 (21%) in optB88-vdW and 0.27 (30%) in RPBE. These are too few for a pass.", "A lower arrangement may exist. A fragment that is no step's reactant has seldom had such a start.", "Of 161 random states and tops on covered faces, a search twice as long from another seed found one lower by over 0.1 eV for 29 (18%), by 1.12 eV at most, and only a higher one for 25. It found one for 1 of the 2 that had none.", "In 14 random cases with no spin in the narrower cells, VASP's r²SCAN+rVV10 gave the saddles' heights over their two ends within 0.008 eV of this program's on average (1.0% of their mean size), and 0.04 eV at worst."], "outcome": "The top is a saddle that was converged on DFT's forces, with a negative curvature along its mode. DFT relaxations from its two sides gave the structures before and after it. Those could stop at 0.05 eV/Å, so either may be a shelf and no true minimum.", "top_above_the_reactants_eV": {"covered": {"rev-vdW-DF2": 2.39, "r²SCAN+rVV10": 2.36, "optB88-vdW": 2.46, "RPBE": 2.64, "range": "0.28 eV, 11% of their mean size (0.10 eV without RPBE)"}, "clean": {"rev-vdW-DF2": 1.83, "r²SCAN+rVV10": 1.81, "optB88-vdW": 1.88, "RPBE": 2.13}}, "top_above_the_products_eV": {"covered": {"rev-vdW-DF2": 1.45, "r²SCAN+rVV10": 1.57, "optB88-vdW": 1.46, "RPBE": 1.5, "range": "0.12 eV, 8% of their mean size (0.12 eV without RPBE)"}, "clean": {"rev-vdW-DF2": 1.61, "r²SCAN+rVV10": 1.78, "optB88-vdW": 1.57, "RPBE": 1.57}}, "reaction_energy_eV": {"covered": {"rev-vdW-DF2": 0.93, "r²SCAN+rVV10": 0.79, "optB88-vdW": 0.99, "RPBE": 1.13, "range": "0.34 eV, 35% of their mean size (0.20 eV without RPBE)", "signs": "agree"}, "clean": {"rev-vdW-DF2": 0.22, "r²SCAN+rVV10": 0.03, "optB88-vdW": 0.32, "RPBE": 0.56}}, "rise_of_the_top_from_the_clean_face_eV": {"rev-vdW-DF2": 0.55, "r²SCAN+rVV10": 0.53, "optB88-vdW": 0.57, "RPBE": 0.9, "range": "0.37 eV, 58% of their mean size (0.04 eV without RPBE)", "signs": "agree"}, "rates": {"about": "By transition-state theory, at kT/h over the highest in free energy of the top and the two sides, with no tunnelling, diffusion or count of equivalent paths. Where two fragments meet, a constant is per site, and is to be multiplied by both coverages. The adsorbate's atoms vibrate harmonically on a rigid slab, with imaginary modes and those under 50 cm⁻¹ raised to that, which understates the entropy of what is loosely bound. They leave out the layer's own vibrations and the entropy of its arrangements.", "°C": [200, 300, 400], "forward": {"rev-vdW-DF2_zero_point_change_to_the_top_eV": -0.08, "rev-vdW-DF2_prefactor_over_the_top_at_300_°C_per_s": "3.1e+12", "log10_rate_constant_per_s": {"rev-vdW-DF2": [-12.2, -7.8, -4.7], "r²SCAN+rVV10": [-11.9, -7.6, -4.6], "optB88-vdW": [-12.9, -8.5, -5.3], "RPBE": [-14.9, -10.0, -6.6], "range": [3.0, 2.4, 2.0], "range_without_RPBE": [1.0, 0.9, 0.7]}}, "backward": {"rev-vdW-DF2_zero_point_change_to_the_top_eV": -0.01, "rev-vdW-DF2_prefactor_over_the_top_at_300_°C_per_s": "6.9e+12", "log10_rate_constant_per_s": {"rev-vdW-DF2": [-2.5, 0.2, 2.1], "r²SCAN+rVV10": [-3.7, -0.8, 1.2], "optB88-vdW": [-2.6, 0.1, 2.0], "RPBE": [-3.1, -0.3, 1.7], "range": [1.2, 1.0, 0.9], "range_without_RPBE": [1.2, 1.0, 0.9]}}}, "in_rev-vdW-DF2": {"apart": {"CHCO*": "C to 2 Rh; C to 1 Rh", "CHC*": "C to 3 Rh; C to 2 Rh", "O*": "O to 3 Rh"}, "along_the_path": {"before": {"eV_against_the_top_on_the_structures_mesh": -2.13, "parting_C3–O4_Å": 1.22, "bonded": "C to 2 Rh; C to 1 Rh"}, "top": {"eV_against_the_top_on_the_structures_mesh": 0.0, "parting_C3–O4_Å": 1.9, "bonded": "C to 2 Rh; C to 3 Rh; O to 3 Rh"}, "after": {"eV_against_the_top_on_the_structures_mesh": -0.79, "parting_C3–O4_Å": 2.73, "bonded": "C to 3 Rh (×2); O to 3 Rh"}}, "at_the_top": {"bonds_to_the_slab_Å": {"C1–Rh(s)": [2.05, 2.18], "C3–Rh(s)": [1.95, 2.05, 2.54], "O4–Rh(s)": [2.04, 2.11, 2.35]}, "own_bonds_Å": {"C1–H2": 1.09, "C1–C3": 1.37}, "bader_charge_e": -1.01, "bader_charges_e": {"C1": -0.22, "H2": 0.08, "C3": -0.13, "O4": -0.73}, "work_function_eV": {"the_layer_alone": 3.76, "with_it": 3.72}, "wavenumbers_cm-1": "470i 228 298 320 398 464 482 497 713 935 1297 3091", "to_the_nearest_spectators_Å": ["C3–C(l) 2.89", "C1–C(l) 2.90", "H2–C(l) 3.00"], "structure_Å": "C1 0.00 0.00 1.60; H2 0.62 -0.26 2.46; C3 -0.83 1.07 1.37; O4 0.21 2.66 1.39; Rh(s) -0.82 -1.12 0.09; Rh(s) 0.58 1.21 -0.11; Rh(s) -2.26 1.28 0.06; Rh(s) -0.89 3.62 -0.05; Rh(s) 1.83 3.64 -0.01; C(l) -3.64 0.41 1.25; C(l) -0.82 -2.76 1.24; C(l) 3.25 -1.68 2.71"}}, "run_times": ["a search for a fragment's layers with the learned potential PET-MAD (124 atoms): 2,012 s on 16 vCPUs (AMD EPYC).", "anneals by molecular dynamics, and relaxations with a learned potential, and not DFT (94 atoms): 91 s on one shared H100.", "relaxations with a learned potential, and not DFT (94 atoms): 1 s on one shared H100.", "rev-vdW-DF2 relaxation of a slab in our DFT code, 4 runs (94 atoms): 40 to 69 s each on 16 vCPUs (AMD EPYC).", "rev-vdW-DF2 single point on a slab in our DFT code, with a search for lower electronic states, 3 runs (94 to 98 atoms): 53 to 285 s each on 16 vCPUs (AMD EPYC).", "a search for a fragment's poses with the learned potential PET-MAD (68 atoms): 162 s on 16 vCPUs (AMD EPYC).", "a search for a step's saddles with the learned potential PET-MAD, 2 runs (68 to 98 atoms): 526 to 1,410 s each on 16 vCPUs (AMD EPYC).", "a search for a fragment's poses among spectators with the learned potential PET-MAD (98 atoms): 537 s on 16 vCPUs (Intel Xeon).", "rev-vdW-DF2 search for a saddle and its ends in our DFT code, with the learned potential PET-MAD choosing the steps (98 atoms): 638 s on 16 vCPUs (AMD EPYC).", "r²SCAN+rVV10 single point on a slab in our DFT code, with a search for lower electronic states, 2 runs (94 to 98 atoms): 163 to 191 s each on 16 vCPUs (AMD EPYC).", "optB88-vdW single point on a slab in our DFT code, with a search for lower electronic states, 2 runs (94 to 98 atoms): 43 to 48 s each on 16 vCPUs (AMD EPYC).", "RPBE single point on a slab in our DFT code, with a search for lower electronic states, 2 runs (94 to 98 atoms): 33 to 45 s each on 16 vCPUs (AMD EPYC).", "rev-vdW-DF2 force constants of an adsorbate by finite differences in our DFT code (98 atoms): 370 s on 16 vCPUs (AMD EPYC)."]}